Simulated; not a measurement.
{"formula": "Sr2Mg2P3", "space_group": "C2/m", "property": "relaxed structure and formation energy", "method": {"name": "r²SCAN", "program": "dft", "known_error": "On compounds other than oxides and halides in our tests, it missed measured formation enthalpies by 0.06 eV per atom and volumes by 1.6% on average. Its competing phases and elements may have used any of our builds. Put on one zero, their energies agreed within 0.13 meV per atom in nine of ten, but about one magnetic run in fifty ended in another state."}, "notes": ["A learned potential took the relaxation's first steps, and DFT finished it. No distortion of lower symmetry was looked for, except any that an order of spins or orbitals brings, so the crystal may be unstable against one.", "The hull is built from a list of measured and predicted phases of these elements, in the same method. Most of those were relaxed by a learned potential and then loosely by DFT, which in a few left the potential's cell as it was.", "A label such as Sr1 counts that element's sites, in the structure's order.", "The formation energy is relative to fcc Sr (ferromagnetic in r²SCAN, unlike the real metal; the moments lower that metal by about 8 meV per Sr atom), hcp Mg and black P (measured enthalpies usually start from red P or else from white P, which lies higher).", "Our list of phases has no other structure of this formula, so none was compared."], "values": {"formation_energy_eV_per_atom": -1.151, "energy_above_hull_meV_per_atom": 32, "cohesive_energy_eV_per_atom": 3.6, "band_gap_eV": 0.75, "gap_is_direct": false, "least_direct_gap_eV": 0.87, "density_g_per_cm3": 3.12, "volume_Å3_per_atom": 24.07, "magnetic_order": "none", "dimensions_of_bonding": 3, "is_polar": false, "nearest_neighbours_Å": {"P–P": 2.29, "Mg–P": 2.52, "Sr–P": 3.07}, "neighbours": {"Sr1": "7 P at 3.09 to 3.30 Å", "Sr2": "6 P at 3.07 to 3.18 Å [SrP₆ octahedron, angles 85 to 94°]", "Mg1 and Mg2": "4 P at 2.52 to 2.72 Å [MgP₄ tetrahedron, angles 103 to 114°]", "P1": "4 Mg (3 at 2.59 and 1 at 2.69 Å) and 3 Sr (1 at 3.07 and 2 at 3.13 Å)", "P2": "3 Mg (1 at 2.52 and 2 at 2.58 Å) and 4 Sr (1 at 3.09, 1 at 3.12 and 2 at 3.20 Å)", "P3": "1 P at 2.29 Å, 1 Mg at 2.72 Å and 6 Sr (4 at 3.18 and 2 at 3.30 Å)"}, "shortest_distances_of_other_pairs_Å": {"Mg–Mg": 3.08, "Sr–Mg": 3.48, "Sr–Sr": 3.63}, "lowest_mixture_of_other_formulas": [{"formula": "SrMg2P2", "space_group": "P-3m1", "share_of_atoms": 0.714, "formation_energy_eV_per_atom": -1.155, "structure_is_by_analogy": true}, {"formula": "SrP", "space_group": "P-62m", "share_of_atoms": 0.286, "formation_energy_eV_per_atom": -1.251, "structure_is_from": "the Materials Project"}], "energy_above_that_mixture_meV_per_atom": 32}, "structure": {"cell": {"a": 16.12, "b": 4.31, "c": 12.034, "beta": 126.3}, "sites": [["Sr", "4i", 0.1151, 0, 0.4643], ["Sr", "4i", 0.2285, 0, 0.8295], ["Mg", "4i", 0.0883, 0, 0.1552], ["Mg", "4i", 0.4604, 0, 0.1834], ["P", "4i", 0.1152, 0, 0.9633], ["P", "4i", 0.3481, 0, 0.6992], ["P", "4i", 0.4326, 0, 0.3856]], "relaxed_in": "r²SCAN", "before_relaxation": {"source": "a calculated one from the Alexandria database", "space_group": "C2/m", "cell": {"a": 16.15, "b": 4.326, "c": 12.079, "beta": 126.37}, "sites": [["Sr", "4i", 0.1145, 0, 0.4632], ["Sr", "4i", 0.2285, 0, 0.8298], ["Mg", "4i", 0.0889, 0, 0.1556], ["Mg", "4i", 0.4602, 0, 0.1836], ["P", "4i", 0.1159, 0, 0.9637], ["P", "4i", 0.3472, 0, 0.6981], ["P", "4i", 0.432, 0, 0.3857]]}}, "notes_on_the_results": {"notes": ["Through its 7 P, Sr1 shares faces with 4 Sr, edges with 5 Sr and 3 Mg, and corners with 6 Sr and 7 Mg. Through its 6 P, Sr2 shares a face with 1 Sr, edges with 5 Sr and 5 Mg, and corners with 6 Sr (Sr–P–Sr 124 to 147°) and 7 Mg. Through its 4 P, Mg1 shares edges with 3 Sr and 3 Mg, and corners with 8 Sr and 4 Mg (Mg–P–Mg 110 to 114°). Through its 4 P, Mg2 shares edges with 5 Sr and 2 Mg, and corners with 6 Sr and 4 Mg (Mg–P–Mg 110 to 113°).", "The relaxed crystal is itself among the listed phases, one from Alexandria.", "No moments survive from a start with parallel spins.", "The band gap is indirect, from the zone-boundary point k = (1, 0, 0) to the zone-boundary point k = (1, 0, −0.5). The least direct gap lies at a point near k = (0.73, 0, −0.13). Here k is in the reciprocal axes of the conventional cell.", "At its size, the gap in r²SCAN is typically 20 to 40% too narrow, by our tests, and can be under half the real one."]}, "run_times": {"relaxation_and_ground_state": ["The learned potential PET-MAD, first guess at the structure, which DFT may not use (14 atoms): 13 s on 4 vCPUs (Intel Xeon).", "r²SCAN single point, 2 runs (14 atoms): 21 s (36 k-points, spin-polarised) and 22 s (120 k-points) on 4 vCPUs (AMD EPYC).", "r²SCAN relaxation (14 atoms, 81 k-points, 6 steps): 7 s on 16 vCPUs (AMD EPYC).", "r²SCAN single point with band energies, 4 runs (14 atoms, 81 k-points): from 6 s (bands at 20 k-points) to 15 s (bands at 133 k-points) on 16 vCPUs (AMD EPYC), summing to 39 s.", "Together these used 16 vCPU-minutes."]}}